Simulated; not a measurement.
{"material": "YGa on H-terminated diamond(111)", "family": "contacts to diamond", "design": {"semiconductor": "diamond", "face": "(111)", "contact": "YGa", "termination": "H"}, "name": "YGa on H-terminated diamond(111)", "semiconductor": "diamond", "semiconductor_face": "(111)", "contact": "YGa", "contact_structure": "relaxed from COD 2310244", "contact_space_group": "Cmcm", "spin": "none, so any magnetic order is left out", "terminating_element": "H", "segregated_element": null, "method": "Periodic cells of alternating semiconductor and contact, each with two interfaces and its own orientation of the contact, which takes the strain. The learned potential PET-MAD chose each cell's endings and arrangement. Our DFT code then relaxed all but the semiconductor's middle in r²SCAN (PAW, 480 eV). A barrier joins r²SCAN's Fermi level to the bulk's HSE06 band edges through the electrostatic potential in that middle, with spin–orbit coupling in the valence edge. It and the interface energy are means of the cell's two interfaces. The interface energy is against the bulk semiconductor and the strained contact, whose strain energy is the learned potential's, at the chemical potentials given, which are in the middle of any range that is left free, and against the pure element for any added atoms. That with no reservoir has each cell at the potentials that favour it least, of those that the two crystals allow. A relaxation has settled once its forces are under 0.12 eV/Å and the next step promises under 0.03 eV, or once they are under 0.35 eV/Å and two steps have gained under 0.03 eV.", "check_against_measurements": {"summary": "This method failed its comparison with measurements on such contacts. Against published hole barriers of 38 contacts on bare or terminated diamond, it was 0.62 eV off (root mean square), and 0.31 eV too high on average. The difference between two contacts or terminations was 0.66 eV off, which ties with the 0.67 eV of predicting none. Compounds and interface energies are unchecked. That comparison came before terminated faces were made to keep their order, and a rerun of most of those cases was no better. The calculated gap is 5.30 eV, against a measured 5.47 (as quoted by Baumann and Nemanich, Journal of Applied Physics 83, 2072, 1998). So these values are this method's, and aren't known to be a real contact's.", "properties": {}}, "notes": ["with one cell, the barrier is that of the arrangement found, and another search could give a different one", "the interface energy includes the added atoms' binding, against their own gas or crystal, so it can be negative", "every interface is clean and at 0 K; the search lets the outer 3 to 4 Å of each crystal mix, which for a reactive metal can take up most or all of the contact, as that may be only 11 Å thick", "the search is short and can miss the lowest arrangement, and the barriers have no image lowering or band bending", "the k-mesh is shifted to leave out the zone's centre, so states at a band's very edge aren't sampled; a negative barrier means that the Fermi level lies in the band, and its size is rough", "VASP supplied the band edges' small steps from the k-mesh to the true extrema, and the spin–orbit shift", "each face has one terminating atom for each of its outer atoms, and the search favoured arrangements that keep that layer on it under the contact"], "electron_barrier_eV": 3.45, "hole_barrier_eV": 1.85, "hse06_band_gap_eV": 5.3, "interface_energy_J_per_m2": -0.16, "interface_energy_with_no_reservoir_J_per_m2": -0.16, "values_are": "means over the cells", "cells_without_a_result": 0, "barrier_standard_error_eV": 0.14, "barrier_standard_error_is": "from the 0.14 eV by which such a contact's cells usually scatter", "chemical_potentials_against_the_elements_eV": {"C": 0.0, "Y": -0.78, "Ga": -0.78}, "cells": [{"contact_face": "(010)", "contact_strains_percent": [3.2, 0.4], "area_angstrom2": 54.9, "formula": "C200H20Ga18Y18", "electron_barrier_eV": 3.45, "hole_barrier_eV": 1.85, "interface_energy_J_per_m2": -0.16, "k_mesh": [6, 2, 1], "largest_force_eV_per_angstrom": 0.185, "relaxation_settled": true, "thickest_mixed_layer_angstrom": 0.0, "contact_atoms": 36, "contact_atoms_over_3.6_angstrom_from_the_semiconductors": 36, "structure_from_the_learned_potential": {"lattice_angstrom": [[0.0, 4.361, 0.0], [-12.589, 0.0, 0.0], [-6.309, 0.198, 40.066]], "species": ["Y", "Y", "Y", "Ga", "Ga", "Ga", "Ga", "Ga", "Ga", "Y", "Y", "Y", "H", "H", "H", "H", "H", "H", "H", "H", "H", "H", "C", "C", "C", "C", "C", "C", "C", "C", "C", "C", "C", "C", "C", "C", "C", "C", "C", "C", "C", "C", "C", "C", "C", "C", "C", "C", "C", "C", "C", "C", "C", "C", "C", "C", "C", "C", "C", "C", "C", "C", "C", "C", "C", "C", "C", "C", "C", "C", "C", "C", "C", "C", "C", "C", "C", "C", "C", "C", "C", "C", "C", "C", "C", "C", "C", "C", "C", "C", "C", "C", "C", "C", "C", "C", "C", "C", "C", "C", "C", "C", "C", "C", "C", "C", "C", "C", "C", "C", "C", "C", "C", "C", "C", "C", "C", "C", "C", "C", "C", "C", "C", "C", "C", "C", "C", "C", "C", "C", "C", "C", "C", "C", "C", "C", "C", "C", "C", "C", "C", "C", "C", "C", "C", "C", "C", "C", "C", "C", "C", "C", "C", "C", "C", "C", "C", "C", "C", "C", "C", "C", "C", "C", "C", "C", "C", "C", "C", "C", "C", "C", "C", "C", "C", "C", "C", "C", "C", "C", "C", "C", "C", "C", "C", "C", "C", "C", "C", "C", "C", "C", "C", "C", "C", "C", "C", "C", "C", "C", "C", "C", "C", "C", "C", "C", "C", "C", "C", "C", "C", "C", "C", "C", "C", "C", "C", "C", "C", "C", "C", "C", "H", "H", "H", "H", "H", "H", "H", "H", "H", "H", "Y", "Y", "Y", "Ga", "Ga", "Ga", "Ga", "Ga", "Ga", "Y", "Y", "Y", "Y", "Y", "Y", "Ga", "Ga", "Ga", "Ga", "Ga", "Ga", "Y", "Y", "Y"], "cartesian_positions_angstrom": [[-3.348, 1.207, -17.153], [-11.728, 1.207, -17.154], [-7.538, 1.207, -17.142], [-1.246, 3.386, -16.49], [-5.446, 3.388, -16.474], [-9.635, 3.388, -16.474], [-3.344, 3.389, -14.86], [-11.737, 3.389, -14.861], [-7.54, 3.393, -14.844], [-1.245, 1.204, -14.32], [-5.437, 1.214, -14.289], [-9.644, 1.212, -14.29], [-5.027, 4.353, -11.615], [-10.078, 4.349, -11.613], [-1.259, 2.186, -11.607], [-8.804, 2.186, -11.611], [-6.298, 2.188, -11.619], [-3.765, 2.184, -11.614], [-2.519, 4.36, -11.61], [-11.347, 2.181, -11.616], [-7.551, -0.001, -11.613], [-12.583, 0.008, -11.608], [-5.034, 4.364, -10.501], [-10.071, 0.001, -10.499], [-3.775, 2.178, -10.506], [-2.516, 4.362, -10.503], [-8.811, 2.179, -10.499], [-6.292, 2.178, -10.506], [-7.552, -0.0, -10.507], [-1.257, 2.18, -10.492], [-11.332, 2.18, -10.508], [-0.0, 0.004, -10.501], [-5.033, 2.908, -10.026], [-10.072, 2.906, -10.025], [-2.517, 2.908, -10.023], [-3.774, 0.727, -10.02], [-7.549, 2.907, -10.026], [-8.809, 0.725, -10.024], [-11.33, 0.728, -10.022], [-6.295, 0.726, -10.023], [0.002, 2.911, -10.023], [-1.259, 0.726, -10.021], [-5.036, 2.909, -8.476], [-10.064, 2.908, -8.477], [-11.325, 0.724, -8.475], [-2.518, 2.903, -8.474], [-8.81, 0.729, -8.478], [-3.78, 0.728, -8.473], [-7.556, 2.906, -8.479], [-12.589, 2.909, -8.475], [-1.253, 0.727, -8.475], [-6.295, 0.724, -8.477], [-8.809, 3.638, -7.964], [-10.068, 1.454, -7.964], [-6.297, 3.632, -7.967], [-5.039, 1.455, -7.966], [-11.326, 3.63, -7.966], [-3.776, 3.635, -7.965], [-7.551, 1.454, -7.966], [0.006, 1.455, -7.962], [-1.26, 3.634, -7.964], [-2.517, 1.448, -7.963], [-6.292, 3.632, -6.424], [-8.812, 3.637, -6.422], [-10.07, 1.455, -6.422], [-5.034, 1.452, -6.423], [-12.587, 1.453, -6.419], [-7.552, 1.455, -6.424], [-11.329, 3.633, -6.423], [-1.257, 3.635, -6.421], [-3.776, 3.633, -6.422], [-2.518, 1.456, -6.42], [-6.292, 2.179, -5.91], [-10.072, 0.001, -5.909], [-7.55, 0.001, -5.911], [-8.81, 2.183, -5.909], [-1.258, 2.181, -5.908], [-2.517, 4.362, -5.91], [-5.035, -0.002, -5.907], [-3.778, 2.181, -5.906], [-11.328, 2.181, -5.906], [-12.586, 4.36, -5.907], [-6.292, 2.177, -4.37], [-8.813, 2.182, -4.368], [-7.553, 4.359, -4.369], [-5.033, 4.359, -4.365], [-1.258, 2.18, -4.368], [-10.071, -0.002, -4.369], [-3.776, 2.179, -4.367], [-2.516, -0.002, -4.368], [-11.332, 2.18, -4.365], [-12.589, -0.002, -4.368], [-3.773, 0.726, -3.854], [-5.035, 2.904, -3.855], [-1.258, 0.727, -3.854], [-2.517, 2.906, -3.855], [-11.33, 0.726, -3.855], [-0.001, 2.906, -3.854], [-8.813, 0.727, -3.855], [-10.073, 2.906, -3.854], [-6.294, 0.724, -3.854], [-7.55, 2.904, -3.856], [-3.777, 0.727, -2.313], [-5.036, 2.907, -2.313], [-1.259, 0.727, -2.313], [-2.518, 2.907, -2.313], [-11.33, 0.727, -2.313], [0.0, 2.907, -2.313], [-8.812, 0.727, -2.313], [-10.071, 2.907, -2.313], [-6.294, 0.727, -2.313], [-7.553, 2.907, -2.313], [-2.518, 1.454, -1.799], [-3.777, 3.634, -1.799], [0.0, 1.454, -1.799], [-1.259, 3.634, -1.799], [-10.071, 1.454, -1.799], [-11.33, 3.634, -1.799], [-7.553, 1.454, -1.799], [-8.812, 3.634, -1.799], [-5.036, 1.454, -1.799], [-6.294, 3.634, -1.799], [-2.518, 1.454, -0.257], [-3.777, 3.634, -0.257], [0.0, 1.454, -0.257], [-1.259, 3.634, -0.257], [-10.071, 1.454, -0.257], [-11.33, 3.634, -0.257], [-7.553, 1.454, -0.257], [-8.812, 3.634, -0.257], [-5.036, 1.454, -0.257], [-6.294, 3.634, -0.257], [-1.259, 2.18, 0.257], [-2.518, 4.361, 0.257], [-11.33, 2.18, 0.257], [0.0, 4.361, 0.257], [-8.812, 2.18, 0.257], [-10.071, 4.361, 0.257], [-6.294, 2.18, 0.257], [-7.553, 4.361, 0.257], [-3.777, 2.18, 0.257], [-5.036, 4.361, 0.257], [-1.259, 2.18, 1.799], [-2.518, 4.361, 1.799], [-11.33, 2.18, 1.799], [0.0, 4.361, 1.799], [-8.812, 2.18, 1.799], [-10.071, 4.361, 1.799], [-6.294, 2.18, 1.799], [-7.553, 4.361, 1.799], [-3.777, 2.18, 1.799], [-5.036, 4.361, 1.799], [0.0, 2.907, 2.313], [-1.259, 0.727, 2.313], [-10.071, 2.907, 2.313], [-11.33, 0.727, 2.313], [-7.553, 2.907, 2.313], [-8.812, 0.727, 2.313], [-5.036, 2.907, 2.313], [-6.294, 0.727, 2.313], [-2.518, 2.907, 2.313], [-3.777, 0.727, 2.313], [-0.0, 2.908, 3.855], [-1.259, 0.728, 3.855], [-10.07, 2.907, 3.856], [-11.328, 0.726, 3.855], [-7.552, 2.908, 3.854], [-8.814, 0.728, 3.856], [-5.036, 2.908, 3.855], [-6.295, 0.728, 3.855], [-2.516, 2.907, 3.854], [-3.776, 0.728, 3.855], [0.002, 1.454, 4.366], [-5.036, 1.453, 4.367], [-3.775, 3.634, 4.366], [-11.329, 3.634, 4.368], [-2.518, 1.455, 4.367], [-1.259, 3.635, 4.367], [-6.295, 3.635, 4.366], [-8.811, 3.634, 4.369], [-10.072, 1.454, 4.369], [-7.554, 1.454, 4.367], [0.001, 1.451, 5.907], [-5.034, 1.451, 5.908], [-2.515, 1.459, 5.908], [-3.776, 3.634, 5.908], [-11.328, 3.634, 5.908], [-1.26, 3.636, 5.909], [-10.07, 1.456, 5.909], [-6.295, 3.634, 5.908], [-8.812, 3.632, 5.911], [-7.549, 1.454, 5.909], [-3.777, 2.18, 6.419], [-1.254, 2.182, 6.419], [-2.519, 0.004, 6.418], [-8.809, 2.178, 6.421], [-10.07, 4.362, 6.418], [-6.29, 2.181, 6.42], [-5.035, -0.002, 6.42], [-7.553, 4.361, 6.421], [-11.331, 2.18, 6.419], [-12.588, -0.003, 6.419], [-3.772, 2.184, 7.968], [-1.257, 2.185, 7.968], [-2.514, 0.002, 7.97], [-8.809, 2.185, 7.97], [-6.293, 2.178, 7.969], [-10.069, 4.362, 7.971], [-11.326, 2.18, 7.969], [-7.551, 4.36, 7.973], [-12.586, 0.001, 7.97], [-5.028, 0.0, 7.971], [-1.255, 0.731, 8.442], [-3.772, 0.731, 8.45], [-2.514, 2.91, 8.453], [-8.81, 0.73, 8.445], [-6.29, 0.724, 8.445], [-12.585, 2.907, 8.446], [-7.549, 2.906, 8.454], [-5.034, 2.906, 8.446], [-10.069, 2.908, 8.452], [-11.328, 0.728, 8.452], [-2.52, 2.917, 9.558], [-12.583, 2.909, 9.551], [-7.554, 2.901, 9.558], [-3.761, 0.728, 9.559], [-1.252, 0.724, 9.56], [-8.801, 0.716, 9.559], [-11.336, 0.74, 9.56], [-6.3, 0.719, 9.559], [-5.029, 2.909, 9.557], [-10.068, 2.925, 9.563], [-5.447, 1.408, 12.263], [-9.652, 1.407, 12.265], [-1.253, 1.401, 12.281], [-7.548, 3.59, 12.81], [-3.352, 3.582, 12.816], [-11.744, 3.582, 12.817], [-5.45, 3.588, 14.439], [-9.643, 3.588, 14.44], [-1.252, 3.585, 14.448], [-7.547, 1.412, 15.111], [-3.354, 1.407, 15.117], [-11.74, 1.407, 15.118], [-5.45, 3.586, 17.531], [-9.647, 3.586, 17.532], [-1.254, 3.585, 17.534], [-7.549, 1.403, 18.208], [-11.745, 1.403, 18.212], [-3.352, 1.403, 18.212], [-5.45, 1.404, 19.815], [-9.648, 1.404, 19.816], [-1.255, 1.404, 19.82], [-7.55, 3.587, 20.495], [-11.747, 3.587, 20.5], [-3.353, 3.587, 20.5]]}, "structure_relaxed_in_r2scan": {"lattice_angstrom": [[0.0, 4.361, 0.0], [-12.589, 0.0, 0.0], [-6.308, 0.183, 40.26]], "species": ["Y", "Y", "Y", "Ga", "Ga", "Ga", "Ga", "Ga", "Ga", "Y", "Y", "Y", "H", "H", "H", "H", "H", "H", "H", "H", "H", "H", "C", "C", "C", "C", "C", "C", "C", "C", "C", "C", "C", "C", "C", "C", "C", "C", "C", "C", "C", "C", "C", "C", "C", "C", "C", "C", "C", "C", "C", "C", "C", "C", "C", "C", "C", "C", "C", "C", "C", "C", "C", "C", "C", "C", "C", "C", "C", "C", "C", "C", "C", "C", "C", "C", "C", "C", "C", "C", "C", "C", "C", "C", "C", "C", "C", "C", "C", "C", "C", "C", "C", "C", "C", "C", "C", "C", "C", "C", "C", "C", "C", "C", "C", "C", "C", "C", "C", "C", "C", "C", "C", "C", "C", "C", "C", "C", "C", "C", "C", "C", "C", "C", "C", "C", "C", "C", "C", "C", "C", "C", "C", "C", "C", "C", "C", "C", "C", "C", "C", "C", "C", "C", "C", "C", "C", "C", "C", "C", "C", "C", "C", "C", "C", "C", "C", "C", "C", "C", "C", "C", "C", "C", "C", "C", "C", "C", "C", "C", "C", "C", "C", "C", "C", "C", "C", "C", "C", "C", "C", "C", "C", "C", "C", "C", "C", "C", "C", "C", "C", "C", "C", "C", "C", "C", "C", "C", "C", "C", "C", "C", "C", "C", "C", "C", "C", "C", "C", "C", "C", "C", "C", "C", "C", "C", "C", "C", "C", "C", "C", "C", "H", "H", "H", "H", "H", "H", "H", "H", "H", "H", "Y", "Y", "Y", "Ga", "Ga", "Ga", "Ga", "Ga", "Ga", "Y", "Y", "Y", "Y", "Y", "Y", "Ga", "Ga", "Ga", "Ga", "Ga", "Ga", "Y", "Y", "Y"], "cartesian_positions_angstrom": [[-3.34, 1.214, -17.328], [-11.734, 1.213, -17.328], [-7.537, 1.214, -17.33], [-1.243, 3.394, -16.63], [-5.438, 3.394, -16.634], [-9.636, 3.394, -16.634], [-3.341, 3.394, -14.985], [-11.733, 3.394, -14.985], [-7.537, 3.394, -14.987], [-1.242, 1.215, -14.439], [-5.442, 1.214, -14.448], [-9.633, 1.214, -14.447], [-5.032, 4.346, -11.621], [-10.074, 4.347, -11.614], [-1.261, 2.18, -11.619], [-8.804, 2.19, -11.619], [-6.301, 2.188, -11.621], [-3.778, 2.185, -11.616], [-2.529, 4.348, -11.618], [-11.329, 2.184, -11.614], [-7.552, -0.006, -11.62], [-12.581, -0.008, -11.614], [-5.035, 4.36, -10.512], [-10.07, 0.0, -10.506], [-3.776, 2.175, -10.51], [-2.516, 4.357, -10.512], [-8.814, 2.179, -10.511], [-6.291, 2.177, -10.512], [-7.553, -0.001, -10.517], [-1.259, 2.176, -10.509], [-11.333, 2.176, -10.509], [-0.004, -0.0, -10.508], [-5.032, 2.904, -10.026], [-10.075, 2.904, -10.026], [-2.518, 2.904, -10.023], [-3.773, 0.723, -10.025], [-7.552, 2.906, -10.027], [-8.809, 0.725, -10.025], [-11.333, 0.724, -10.024], [-6.295, 0.723, -10.026], [-0.001, 2.906, -10.023], [-1.262, 0.724, -10.023], [-5.036, 2.905, -8.475], [-10.07, 2.907, -8.476], [-11.331, 0.728, -8.477], [-2.517, 2.907, -8.476], [-8.81, 0.728, -8.475], [-3.777, 0.726, -8.478], [-7.555, 2.905, -8.479], [-12.587, 2.908, -8.477], [-1.259, 0.726, -8.474], [-6.294, 0.724, -8.477], [-8.812, 3.635, -7.964], [-10.071, 1.453, -7.963], [-6.296, 3.632, -7.965], [-5.036, 1.45, -7.962], [-11.329, 3.635, -7.965], [-3.777, 3.634, -7.966], [-7.551, 1.453, -7.961], [-0.002, 1.454, -7.964], [-1.258, 3.633, -7.965], [-2.519, 1.452, -7.964], [-6.295, 3.63, -6.423], [-8.815, 3.633, -6.421], [-10.071, 1.452, -6.419], [-5.036, 1.448, -6.419], [-12.589, 1.453, -6.422], [-7.553, 1.451, -6.418], [-11.329, 3.634, -6.422], [-1.258, 3.632, -6.423], [-3.778, 3.632, -6.423], [-2.519, 1.453, -6.421], [-6.294, 2.177, -5.907], [-10.072, -0.001, -5.906], [-7.554, -0.003, -5.909], [-8.812, 2.178, -5.908], [-1.26, 2.178, -5.909], [-2.517, 4.359, -5.912], [-5.037, -0.005, -5.907], [-3.779, 2.178, -5.909], [-11.33, 2.179, -5.909], [-12.588, 4.361, -5.91], [-6.292, 2.18, -4.368], [-8.813, 2.182, -4.367], [-7.553, 4.36, -4.368], [-5.035, 4.361, -4.367], [-1.258, 2.184, -4.369], [-10.072, 0.001, -4.367], [-3.777, 2.18, -4.368], [-2.516, 0.001, -4.372], [-11.33, 2.182, -4.368], [-12.589, 0.0, -4.37], [-3.775, 0.726, -3.856], [-5.034, 2.907, -3.855], [-1.258, 0.729, -3.857], [-2.518, 2.908, -3.856], [-11.331, 0.728, -3.856], [0.0, 2.909, -3.855], [-8.812, 0.728, -3.856], [-10.072, 2.908, -3.855], [-6.294, 0.727, -3.855], [-7.552, 2.905, -3.856], [-3.777, 0.727, -2.313], [-5.036, 2.907, -2.313], [-1.259, 0.727, -2.313], [-2.518, 2.907, -2.313], [-11.33, 0.727, -2.313], [0.0, 2.907, -2.313], [-8.812, 0.727, -2.313], [-10.071, 2.907, -2.313], [-6.294, 0.727, -2.313], [-7.553, 2.907, -2.313], [-2.518, 1.454, -1.799], [-3.777, 3.634, -1.799], [0.0, 1.454, -1.799], [-1.259, 3.634, -1.799], [-10.071, 1.454, -1.799], [-11.33, 3.634, -1.799], [-7.553, 1.454, -1.799], [-8.812, 3.634, -1.799], [-5.036, 1.454, -1.799], [-6.294, 3.634, -1.799], [-2.518, 1.454, -0.257], [-3.777, 3.634, -0.257], [0.0, 1.454, -0.257], [-1.259, 3.634, -0.257], [-10.071, 1.454, -0.257], [-11.33, 3.634, -0.257], [-7.553, 1.454, -0.257], [-8.812, 3.634, -0.257], [-5.036, 1.454, -0.257], [-6.294, 3.634, -0.257], [-1.259, 2.18, 0.257], [-2.518, 4.361, 0.257], [-11.33, 2.18, 0.257], [0.0, 4.361, 0.257], [-8.812, 2.18, 0.257], [-10.071, 4.361, 0.257], [-6.294, 2.18, 0.257], [-7.553, 4.361, 0.257], [-3.777, 2.18, 0.257], [-5.036, 4.361, 0.257], [-1.259, 2.18, 1.799], [-2.518, 4.361, 1.799], [-11.33, 2.18, 1.799], [0.0, 4.361, 1.799], [-8.812, 2.18, 1.799], [-10.071, 4.361, 1.799], [-6.294, 2.18, 1.799], [-7.553, 4.361, 1.799], [-3.777, 2.18, 1.799], [-5.036, 4.361, 1.799], [0.0, 2.907, 2.313], [-1.259, 0.727, 2.313], [-10.071, 2.907, 2.313], [-11.33, 0.727, 2.313], [-7.553, 2.907, 2.313], [-8.812, 0.727, 2.313], [-5.036, 2.907, 2.313], [-6.294, 0.727, 2.313], [-2.518, 2.907, 2.313], [-3.777, 0.727, 2.313], [-0.003, 2.906, 3.852], [-1.26, 0.729, 3.856], [-10.071, 2.906, 3.857], [-11.332, 0.726, 3.857], [-7.554, 2.904, 3.855], [-8.814, 0.726, 3.856], [-5.036, 2.905, 3.852], [-6.294, 0.724, 3.856], [-2.519, 2.908, 3.855], [-3.779, 0.727, 3.856], [-0.002, 1.456, 4.369], [-5.037, 1.455, 4.367], [-3.78, 3.633, 4.367], [-11.333, 3.631, 4.369], [-2.52, 1.455, 4.367], [-1.259, 3.634, 4.366], [-6.294, 3.63, 4.368], [-8.811, 3.633, 4.371], [-10.072, 1.452, 4.37], [-7.553, 1.451, 4.369], [-0.004, 1.455, 5.907], [-5.036, 1.452, 5.905], [-2.518, 1.456, 5.907], [-3.78, 3.634, 5.907], [-11.329, 3.633, 5.91], [-1.26, 3.638, 5.906], [-10.07, 1.455, 5.91], [-6.294, 3.63, 5.908], [-8.81, 3.631, 5.91], [-7.551, 1.451, 5.909], [-3.779, 2.181, 6.419], [-1.26, 2.185, 6.418], [-2.521, 0.001, 6.415], [-8.809, 2.178, 6.423], [-10.068, 4.359, 6.421], [-6.292, 2.177, 6.423], [-5.038, -0.001, 6.42], [-7.551, 4.358, 6.423], [-11.332, 2.178, 6.423], [-12.589, 0.001, 6.419], [-3.778, 2.18, 7.968], [-1.261, 2.184, 7.968], [-2.52, -0.0, 7.964], [-8.811, 2.178, 7.972], [-6.295, 2.178, 7.972], [-10.073, 4.36, 7.972], [-11.334, 2.18, 7.973], [-7.553, 4.356, 7.972], [-12.591, 0.002, 7.968], [-5.034, 0.0, 7.971], [-1.263, 0.729, 8.447], [-3.776, 0.728, 8.457], [-2.52, 2.908, 8.453], [-8.812, 0.725, 8.455], [-6.294, 0.726, 8.456], [-12.593, 2.91, 8.454], [-7.553, 2.902, 8.459], [-5.037, 2.906, 8.458], [-10.071, 2.904, 8.454], [-11.332, 0.726, 8.455], [-2.524, 2.914, 9.556], [-12.585, 2.916, 9.558], [-7.554, 2.909, 9.561], [-3.766, 0.714, 9.563], [-1.259, 0.711, 9.558], [-8.805, 0.714, 9.564], [-11.344, 0.714, 9.56], [-6.302, 0.715, 9.565], [-5.029, 2.918, 9.564], [-10.083, 2.917, 9.56], [-5.451, 1.4, 12.298], [-9.647, 1.4, 12.298], [-1.255, 1.403, 12.306], [-7.55, 3.581, 12.842], [-3.354, 3.583, 12.844], [-11.745, 3.582, 12.844], [-5.453, 3.582, 14.485], [-9.646, 3.582, 14.486], [-1.255, 3.583, 14.489], [-7.55, 1.401, 15.18], [-3.355, 1.402, 15.18], [-11.744, 1.401, 15.18], [-5.452, 3.577, 17.572], [-9.648, 3.577, 17.572], [-1.256, 3.577, 17.572], [-7.55, 1.397, 18.243], [-11.746, 1.397, 18.243], [-3.354, 1.397, 18.243], [-5.452, 1.397, 19.86], [-9.648, 1.397, 19.86], [-1.256, 1.397, 19.859], [-7.55, 3.577, 20.532], [-11.746, 3.577, 20.531], [-3.354, 3.577, 20.531]]}}], "run_times": ["structure search with the learned potential PET-MAD (256 atoms): 2,600 s on 16 vCPUs (AMD EPYC).", "r²SCAN relaxation in our DFT code (256 atoms): 366 s on 16 vCPUs (AMD EPYC).", "r²SCAN single point in our DFT code (256 atoms): 386 s on 16 vCPUs (AMD EPYC)."]}